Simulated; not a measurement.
{"fragment": "Rh(Me-amd)(CO)2", "formula": "RhC6H9N2O2", "covered_by": "C2H5*, 8 in the cell, or 5.1 a nm²", "abbreviations": {"Me-amd": "N,N'-dimethylacetamidinate, C4H9N2"}, "face": "Rh(111)", "about": "Part of a network of reactions for the thermal atomic layer deposition of Rh on itself. The slab was cut from the crystal at rev-vdW-DF2's lattice (a = 3.811 Å), and is 6.6 Å thick, with its lowest 50% of atoms held. In rev-vdW-DF2's tests of this slab with Cl, CO and an adatom, a finer k-mesh than the energies' moved an energy of adsorption by up to 0.01 eV (0.6%), a wider cell (where the site was the same) by 0.04 eV (2.1%), and more held layers by 0.06 eV (3.0%), where the percentages are of those energies' mean size. The clean slab has no moment in rev-vdW-DF2, but r²SCAN+rVV10 has a magnetic state that is 3 meV an atom lower, which isn't used.", "method": "Plane-wave PAW DFT in our DFT code. rev-vdW-DF2 made the structures and vibrations, from starts that learned potentials proposed, and r²SCAN+rVV10, optB88-vdW and RPBE are single points on those structures. optB88-vdW is close kin to rev-vdW-DF2, so their agreement shows little. RPBE has no dispersion, so it binds large fragments too weakly, to the slab and to each other. A star marks what is adsorbed. Energies are electronic, with no zero-point energy unless they say so. PET-MAD ran with D3 dispersion. The slab is Rh100, with its lowest 50 atoms held, in a cell of 1.57 nm² by 27.5 Å, with a dipole correction. Its k-mesh is 2×2 shifted for structures and 3×3 for energies, which are extrapolated from a Gaussian smearing of 0.2 eV. Each energy had a search for lower electronic states. rev-vdW-DF2's also tested for a magnet, and the other methods have spin only where it found one. In a bond or a structure the slab's atoms are marked (s) and the layer's (l), and z is from the slab's highest atom under the layer alone. Atoms count as bonded within 1.22 times the sum of their covalent radii plus 0.1 Å, and hollows of different stacking aren't told apart. Wavenumbers are with the slab held still, so by the reduced mass the stretch of a bond to one of its atoms is too low, by up to about half where that atom is much the lighter. The layer is held still too, so the stretch of a heavy atom's bond to one of its light atoms can be several times too low. The layer's copies are spectators, and whatever the equation names is added to them. Every structure has that same count, which stay whole on the slab but are arranged anew, and its energy is taken against the layer alone, as its own search arranged it, which needn't be the lowest way. What is added can squeeze the spectators into the rest of a small cell, which can cost more than on a wide face at this coverage. Only a metal atom that is added, bare or in a complex, may bond to spectators, and not if one of its ligands is their like. Any other bond to one counts as another species, and so as another step. Whether such a layer would form, or last at a process's temperature, isn't tested here.", "the_layer_alone_in_rev-vdW-DF2": {"copies_by_their_bonds": {"C to 1 Rh": 6, "C to 2 Rh; H to 1 Rh": 2}}, "known_errors": ["Against 9 binding energies of H, O and small molecules on Ru, Rh and Ir, derived from measurements, the mean absolute error was 0.33 eV (29% of the mean size) in rev-vdW-DF2, 0.49 (43%) in r²SCAN+rVV10, 0.33 (29%) in optB88-vdW and 0.29 (25%) in RPBE. In rev-vdW-DF2, all of them were too strong. RPBE's error is mostly that of NH₃ and two alkanes, which it binds too weakly or not at all. In rev-vdW-DF2, 7 differences between them of over 0.2 eV (0.61 on average) were 25% off, and 100% had the right sign. So rev-vdW-DF2 missed our pass mark (0.2 eV and 25%, with differences under 50% off and 85% right in sign). Trends between faces are barely tested. No measured case had a halogen, a precursor or a large ligand, or was on Mo or a compound.", "In all 26 whole reactions that were checked against tabulated enthalpies (of metal halides, carbonyls and RuO₄), all four methods put the way from the gaseous precursor to the film too far uphill, by a mean 1.6 to 1.9 eV a molecule (47% to 57% of the mean size). Their spread doesn't show this error, and how it's shared among the steps is unknown.", "That check is of clean faces. Among spectators only two values were checked, water's binding among O on Ru and CO's barrier to burning among O on Rh (with 0.44 of a layer, against the measured 0.5), and the mean absolute error was 0.18 eV (20% of the mean size) in rev-vdW-DF2, 0.33 (37%) in r²SCAN+rVV10, 0.18 (21%) in optB88-vdW and 0.27 (30%) in RPBE. These are too few for a pass.", "A lower arrangement may exist. A fragment that is no step's reactant has seldom had such a start.", "Of 161 random states and tops on covered faces, a search twice as long from another seed found one lower by over 0.1 eV for 29 (18%), by 1.12 eV at most, and only a higher one for 25. It found one for 1 of the 2 that had none.", "In 14 random cases with no spin in the narrower cells, VASP's r²SCAN+rVV10 gave the saddles' heights over their two ends within 0.008 eV of this program's on average (1.0% of their mean size), and 0.04 eV at worst."], "search": "The learned potential PET-MAD relaxed 56 starts, and then 48 changes to the lowest. The starts brought the free molecule down onto the layer or into a hole in it, or took its poses from the clean face, so a lower form may lie behind a barrier. Some were set aside, as it broke up (1 start). Another learned potential relaxed the lowest again. DFT relaxed 5 of the proposed structures.", "reaction": "Rh(Me-amd)(CO)2(g) → Rh(Me-amd)(CO)2*", "its_energy_eV": {"covered": {"rev-vdW-DF2": -1.6, "r²SCAN+rVV10": -2.23, "optB88-vdW": -1.58, "RPBE": 1.78, "range": "4.01 eV, 223% of their mean size (0.65 eV without RPBE)", "signs": "differ, but only by RPBE's"}, "clean": {"rev-vdW-DF2": -3.56, "r²SCAN+rVV10": -4.22, "optB88-vdW": -3.51, "RPBE": -0.97}}, "rise_from_the_clean_face_eV": {"rev-vdW-DF2": 1.96, "r²SCAN+rVV10": 1.99, "optB88-vdW": 1.93, "RPBE": 2.75, "range": "0.82 eV, 38% of their mean size (0.06 eV without RPBE)", "signs": "agree"}, "in_rev-vdW-DF2": {"bonded": "Rh to 3 Rh; C to 3 Rh; C to 1 Rh", "bonded_on_the_clean_face": "Rh to 3 Rh; N to 1 Rh; C to 3 Rh; C to 1 Rh", "bonds_to_the_slab_Å": {"Rh1–Rh(s)": [2.71, 2.81, 3.03], "C17–Rh(s)": [1.99, 2.0, 2.03], "C19–Rh(s)": [1.92]}, "own_bonds_Å": {"Rh1–N6": 2.07, "C2–N6": 1.45, "Rh1–C7": 2.47, "N6–C7": 1.34, "C7–C8": 1.5, "Rh1–N12": 2.05, "C7–N12": 1.33, "N12–C13": 1.44, "Rh1–O18": 2.11, "C17–O18": 1.26, "Rh1–C19": 2.01, "C19–O20": 1.19}, "bader_charge_e": -0.43, "bader_charges_e": {"Rh1": 0.67, "C2": 0.35, "N6": -1.05, "C7": 1.0, "C8": 0.01, "N12": -1.07, "C13": 0.35, "C17": 0.5, "O18": -1.07, "C19": 0.81, "O20": -1.12}, "work_function_eV": {"the_layer_alone": 4.28, "with_it": 3.76}, "wavenumbers_cm-1": "47 71 76 87 94 96 109 123 134 169 206 220 243 259 262 280 306 339 358 387 409 418 430 465 478 490 535 560 573 788 925 1004 1044 1078 1088 1115 1139 1183 1343 1366 1385 1390 1410 1414 1425 1435 1446 1449 1483 1500 1752 2895 2902 2947 2953 2954 2979 3012 3025 3049", "to_the_nearest_spectators_Å": ["H16–H(l) 2.11", "N12–H(l) 2.12", "H16–H(l) 2.33"], "structure_Å": "Rh1 0.00 0.00 2.31; C2 -0.68 1.83 4.87; H3 -1.60 2.38 5.16; H4 -0.02 2.54 4.35; H5 -0.17 1.49 5.78; N6 -1.00 0.75 3.96; C7 -1.22 -0.50 4.39; C8 -1.49 -0.90 5.81; H9 -0.55 -1.20 6.31; H10 -1.92 -0.06 6.38; H11 -2.17 -1.75 5.86; N12 -1.10 -1.36 3.38; C13 -0.97 -2.78 3.60; H14 -1.86 -3.18 4.11; H15 -0.08 -3.04 4.19; H16 -0.90 -3.28 2.62; C17 1.36 1.96 1.07; O18 1.23 1.72 2.30; C19 1.57 -1.22 2.05; O20 2.22 -1.61 2.97; Rh(s) -1.33 -1.15 -0.15; Rh(s) 1.33 -1.20 0.14; Rh(s) -0.06 1.15 -0.14; Rh(s) 2.75 1.15 -0.13; Rh(s) 1.33 3.55 -0.12; H(l) 1.07 -4.07 2.66; H(l) -2.79 -1.35 2.10; H(l) -0.32 -5.46 3.19"}, "notes_on_the_results": {"doubts": ["Rh(Me-amd)(CO)2* has a ligand that touches its Rh only by another atom than the usual C, which is 2.69 Å away.", "Rh(Me-amd)(CO)2* on the clean face has a ligand that touches its Rh only by another atom than the usual C, which is 2.60 Å away."]}, "run_times": ["a search for a fragment's layers with the learned potential PET-MAD (212 atoms): 8,177 s on 16 vCPUs (AMD EPYC).", "anneals by molecular dynamics, and relaxations with a learned potential, and not DFT (156 atoms): 129 s on one shared H100.", "relaxations with a learned potential, and not DFT, 2 runs (156 to 176 atoms): 2 s each on one shared H100.", "rev-vdW-DF2 relaxation of a slab in our DFT code, 9 runs (156 to 176 atoms): 274 to 1,681 s each on 16 vCPUs (AMD EPYC, Intel Xeon).", "rev-vdW-DF2 single point on a slab in our DFT code, with a search for lower electronic states, 3 runs (156 atoms): 95 to 1,201 s each on 16 vCPUs (AMD EPYC).", "a search for a fragment's poses with the learned potential PET-MAD (120 atoms): 2,304 s on 16 vCPUs (AMD EPYC).", "a search for a fragment's poses among spectators with the learned potential PET-MAD (176 atoms): 2,685 s on 16 vCPUs (AMD EPYC).", "a run of our DFT code that needed more memory, 4 runs (156 to 176 atoms): 249 to 1,095 s each on 16 vCPUs (AMD EPYC, Intel Xeon).", "rev-vdW-DF2 single point on a slab in our DFT code, with a search for lower electronic states, 4 runs (156 to 176 atoms): 686 to 899 s each on 32 vCPUs (AMD EPYC, Intel Xeon).", "r²SCAN+rVV10 single point on a slab in our DFT code, with a search for lower electronic states, 4 runs (156 to 176 atoms): 503 to 1,809 s each on 16 vCPUs (AMD EPYC, Intel Xeon).", "optB88-vdW single point on a slab in our DFT code, with a search for lower electronic states, 4 runs (156 to 176 atoms): 146 to 243 s each on 16 vCPUs (AMD EPYC).", "RPBE single point on a slab in our DFT code, with a search for lower electronic states, 4 runs (156 to 176 atoms): 115 to 184 s each on 16 vCPUs (AMD EPYC).", "rev-vdW-DF2 force constants of an adsorbate by finite differences in our DFT code, 4 runs (176 atoms): 1,311 to 4,303 s each on 16 vCPUs (AMD EPYC, Intel Xeon).", "rev-vdW-DF2 relaxation with a molecule's height held in our DFT code, with the learned potential PET-MAD choosing the steps, 2 runs (176 atoms): 1,111 to 1,164 s each on 16 vCPUs (AMD EPYC, Intel Xeon)."]}